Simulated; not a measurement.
{"formula": "Fr2KMo3F12", "space_group": "R-3m", "property": "refractive index and optical absorption", "method": {"name": "r²SCAN+U by independent particles, moved to HSE06's gap, without excitons, local fields, phonons or spin–orbit coupling", "program": "dft", "known_error": "We have no test on magnets, and in our tests on 54 other crystals with direct gaps over 1.2 eV, it missed the refractive index measured below the gap by 3% on average."}, "notes": ["In a magnet one shift for all transitions is crude, and those within an ion's own shell, which colour many such crystals, are missing.", "Spin–orbit coupling, which is left out, may change the gap and this spectrum.", "The onsets share the error of HSE06's gap. In our one test on a magnet of a 4d or 5d metal HSE06's gap was about 2 eV wider than the measured one, and in 44 magnetic insulators of 3d metals it missed by 0.7 eV on average.", "The remaining notes are on the crystal's structure and ground state.", "Nearly all the compounds of Fr from which the hull is built are copies of like elements' compounds, so a missing competing phase is likelier than usual.", "The gap in r²SCAN+U may be too narrow, but a U on Mo or W can also open a gap in a crystal that is really a metal.", "r²SCAN+U can choose the wrong magnetic order, or give one to a crystal that really has none."], "caution": "Some of these results are doubtful; see the notes after them.", "structure": {"cell": {"a": 7.851, "c": 19.387}, "sites": [["Fr", "6c", 0, 0, 0.3814], ["K", "3a", 0, 0, 0], ["Mo", "9d", 0.5, 0, 0.5], ["F", "18h", 0.1319, 0.8681, 0.1571], ["F", "18h", 0.157, 0.843, 0.7291]], "relaxed_in": "r²SCAN+U (U = 2.7 eV on Mo)", "starting_structure": "a guess, made by putting other elements into another crystal's structure, with its cell estimated from like compounds, by learned potentials and a fit to DFT's volumes"}, "values": {"refractive_index_at_long_wavelengths": 1.57, "electronic_permittivity": 2.46, "refractive_index_at_589_nm": 1.59, "refractive_index_at_589_nm_by_polarisation": {"across c": 1.57, "along c": 1.61}, "birefringence_at_long_wavelengths": 0.032, "birefringence_at_589_nm": 0.034, "abbe_number": 50, "onset_of_direct_absorption_at_1_per_μm_eV": 4.47, "onset_above_band_gap_eV": 1.2, "onset_of_direct_absorption_at_10_per_μm_eV": 7.46, "direct_absorption_at_589_nm_per_μm": 0, "efficiency_of_an_ideal_solar_cell_0.5_μm_thick_by_direct_absorption_percent": 0.0}, "ground_state": {"method": "r²SCAN+U", "program": "dft", "energy_above_hull_meV_per_atom": 6, "magnetic_order": "ferrimagnetic", "kind_of_order_is_decided_in_this_method": false}, "notes_on_the_results": {"notes": ["Every transition is moved down by 0.20 eV, which makes the least direct gap 3.29 eV, as in HSE06. That is also its band gap, to within 0.02 eV.", "The transition across r²SCAN+U's least direct gap, at Γ, is forbidden or nearly so: its Kane energy 2|p|²/m is under 0.01 eV. No transition at that point up to 3.0 eV higher has a mean Kane energy of 1 eV.", "Direct absorption that is under 1 per μm, but can still matter in a thick piece, begins at the least direct gap of 3.29 eV.", "Some polarisation reaches 1 per μm at 4.33 eV, and at 6.59 eV all of them do, a spread of 2.26 eV. By axis, it is first reached at 4.41 eV across c and 6.59 eV along c. In between, the strongest absorption falls back to 1.3 per μm, at 6.24 eV.", "Up to 10 eV, the mean ε₂, smoothed by 0.1 eV, has peaks of 0.28 at 4.9 eV, 1.7 at 7.8 eV and 2.8 at 9.5 eV.", "The order of its spins splits polarisations that the given structure makes alike, so the spread of the onsets is unsure, and the birefringence may owe something to that order.", "The remaining notes are on the crystal's structure and ground state.", "The magnetic order is undecided, since the lowest states are too close to rank with confidence.", "The gap depends on the order: in r²SCAN+U and on the same k-points, another state, with opposed spins and no net moment, has a gap that is 0.35 eV wider."]}, "run_times": {"this_property": ["HSE06 single point with band energies (18 atoms, 16 k-points, bands at 4 k-points, spin-polarised): 31 s on 32 vCPUs (Intel Xeon).", "PBEsol+U single point (18 atoms, 2×2×2 k-mesh, spin-polarised): 26 s on 4 vCPUs (Intel Xeon).", "HSE06 single point (18 atoms, 16 k-points, spin-polarised): 57 s on 16 vCPUs (Intel Xeon).", "r²SCAN+U single point with independent-particle optics, 2 runs (18 atoms, 128 k-points, spin-polarised): 91 s (1 k-point for the optics, 48 empty bands) and 8.2 min (83 empty bands, k·p interpolation between the k-points) on 16 vCPUs.", "Together these used 3.1 vCPU-hours."]}}